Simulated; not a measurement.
{"formula": "BaFeF5", "space_group": "C2/c", "property": "band gap", "method": {"name": "HSE06, without phonons or spin–orbit coupling", "program": "dft", "known_error": "In our tests on 44 magnetic insulators of 3d metals, HSE06 missed the measured gap, mostly an edge of absorption, by 0.7 eV on average, and was usually too wide."}, "notes": ["Whether the gap is direct is judged in the zone of the magnetic cell, which is twice as large as the crystal's primitive cell and folds its bands.", "Excitations within a partly filled d shell can absorb light far below this gap.", "The remaining notes are on the crystal's structure and ground state.", "r²SCAN+U can choose the wrong magnetic order, or give one to a crystal that really has none."], "values": {"band_gap_eV": 4.92, "gap_type": "direct", "least_direct_gap_eV": 4.92, "sizes_of_the_largest_moments_within_atomic_spheres_μB": {"Fe": 4.1, "F": 0.1}}, "structure": {"cell": {"a": 7.471, "b": 7.443, "c": 7.622, "beta": 93.32}, "sites": [["Ba", "4e", 0, 0.4575, 0.25], ["Fe", "4a", 0, 0, 0], ["F", "4e", 0, 0.0834, 0.25], ["F", "8f", 0.0573, 0.2423, 0.5641], ["F", "8f", 0.2514, 0.0515, 0.9976]], "relaxed_in": "r²SCAN+U (U = 2.5 eV on Fe)", "starting_structure": "a calculated one from the Alexandria database"}, "ground_state": {"method": "r²SCAN+U", "program": "dft", "energy_above_hull_meV_per_atom": 36, "band_gap_eV": 3.6, "magnetic_order": "antiferromagnetic"}, "notes_on_the_results": {"notes": ["The remaining notes are on the crystal's structure and ground state.", "The crystal lies 36 meV per atom above another structure of this formula, a measured one (COD 1000122) in space group P2_1/c."]}, "run_times": {"this_property": ["HSE06 single point with band energies (28 atoms, 16 k-points, bands at 4 k-points, spin-polarised): 53 s on 16 vCPUs (AMD EPYC)."]}}